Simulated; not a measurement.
{"reaction": "B(SiCl3)Cl2 → BCl2 + SiCl3", "what": "Loss of SiCl3 from dichloro(trichlorosilyl)borane as a radical, in the gas", "ligands": {"SiCl3": "trichlorosilyl"}, "about": "Each species is calculated as one uncharged molecule in vacuum, in its lowest form found, whatever its form in a real solid, liquid or vapour. Molecules are chosen to fill series, and some have never been made.", "series": ["Loss of SiCl3 from M(SiCl3)Cl2 as a radical, in the gas", "Loss of X from BCl2X as a radical, in the gas"], "method": {"program": "The DFT code, in Gaussian basis sets, with all electrons and scalar relativity (X2C).", "structures": "Shapes, conformers and spins were searched with the learned potential OrbMol-v2. The lowest few of each spin were then relaxed in PBE0-D3(BJ), which also gave the harmonic vibrations. That used x2c-TZVPPall on C and H, and the energies' basis on other atoms.", "energies": "Single points on those structures, each with a search for lower electronic states, in x2c-TZVPPall (quadruple zeta from K on) with added diffuse functions, and with no counterpoise correction. Open shells are unrestricted, and so is a singlet where that lowers it. Each species has the spin that is lowest in ωB97M-V, which is the main method. ωB97M(2) is a double hybrid.", "CCSD(T)": "On restricted Hartree–Fock orbitals, in x2c-TZVPPall, plus MP2's change on going to x2c-QZVPPall with added diffuse functions. Hf to Hg instead have cc-pwCVTZ-PP and cc-pwCVQZ-PP, with core potentials. The valence is correlated, with any shells just under it, and the rest is frozen. It isn't extrapolated to a complete basis.", "thermal_terms": "An ideal gas at 1 bar, of rigid rotors with PBE0-D3(BJ)'s unscaled harmonic vibrations. The entropy of modes under about 100 cm⁻¹ is damped by Grimme's formula. Only one conformer counts, so entropies and free energies of floppy molecules are rough. All the methods share these terms, and the spin–orbit shift.", "charges_and_bond_orders": "Intrinsic charges and spin populations come from the DFT code's own form of intrinsic atomic orbitals, and bond orders are Wiberg–Mayer indices in similar orbitals.", "spin_orbit_coupling": "Only degenerate radicals' first-order lowering is counted, from their PBE0 orbitals, or for a free atom from the DFT code's built-in PBE atom."}, "check_against_measurements": "This reaction counts as unchecked, as the check had too few cases like it. On 36 measured main-group bond enthalpies (nearly all to H, halogens or alkyls, and none of them to Ga or In), ωB97M-V is off by a mean of 10 kJ/mol (3.1%), and passes the marks that were set beforehand.", "check_of_the_search": "Of 139 random reactions that were searched again, with 2.5 times the effort and other random starts, 0 of 263 species and 2 of 32 saddles came out over 4 kJ/mol lower. The largest fall in a barrier was 41 kJ/mol (13%). The reaction enthalpies moved by a mean of 0.1 kJ/mol (0.04%). That leaves out 1 whose repeat hadn't ended.", "products_less_reactants": {"enthalpy_at_298_K_kJ_per_mol": {"ωB97M-V": 370.8, "PBE0-D3(BJ)": 348.2, "r²SCAN-D4": 329.2, "ωB97M(2)": 367.8, "CCSD(T)": 363.6}, "agreement": "The 5 values agree on its sign. They span 42 kJ/mol, or 11% of ωB97M-V's.", "its_parts_kJ_per_mol": {"ωB97M-V electronic energy": 378.7, "spin–orbit shift": 0.0, "PBE0-D3(BJ) zero-point energy": -8.2, "heating to 298 K": 0.3}, "PBE0-D3(BJ)_entropy_at_298_K_J_per_mol_K": 175, "ωB97M-V_Gibbs_energy_at_1_bar_kJ_per_mol": {"298 K": 319, "500 K": 281, "700 K": 244}, "D3(BJ)_dispersion's_part_of_PBE0's_value_kJ_per_mol": 13.1}, "the_broken_bond_in_PBE0-D3(BJ)": {"ligand": "SiCl3", "distances_Å": {"B–Si": 2.015}, "bond_order": 0.86, "relaxed_force_constant_N_per_m": 221, "ligand's_intrinsic_charge_e": 0.12, "ligand's_Bader_charge_e": 0.51, "electronic_energy_to_part_the_unrelaxed_fragments_kJ_per_mol": 357, "their_relaxation_afterwards_kJ_per_mol": {"the rest": -2, "the ligand": 0}}, "ceilings_on_the_rate": {"method": "A rough ceiling, as no path was searched: the equilibrium constant, times the rate at which the two products would rejoin if every collision of hard spheres 5 Å across did so, and at most kT/h. A barrier to rejoining, a change of spin or the need to line up makes the real rate lower, perhaps by powers of ten. It's the forward rate alone, in the high-pressure limit, so a small molecule at a reactor's pressure can be far slower, and a surface far faster. The rates aren't checked against measurements, and an error of 10 kJ/mol changes one 8-fold at 300 °C. The methods share their entropies, whose error can be tenfold too, and isn't in the spread.", "200 °C": {"log10_of_the_rate_per_s": {"ωB97M-V": -21.8, "PBE0-D3(BJ)": -19.4, "r²SCAN-D4": -17.3, "ωB97M(2)": -21.5, "CCSD(T)": -21.1}, "spread_across_methods_in_powers_of_ten": 4.6, "in_ωB97M-V": {"set_by": "the products' parting", "ΔH_kJ_per_mol": 369, "log10_of_the_prefactor_of_exp(−ΔH/RT)_per_s": 18.9}}, "300 °C": {"log10_of_the_rate_per_s": {"ωB97M-V": -14.7, "PBE0-D3(BJ)": -12.6, "r²SCAN-D4": -10.9, "ωB97M(2)": -14.4, "CCSD(T)": -14.0}, "spread_across_methods_in_powers_of_ten": 3.8, "in_ωB97M-V": {"set_by": "the products' parting", "ΔH_kJ_per_mol": 367, "log10_of_the_prefactor_of_exp(−ΔH/RT)_per_s": 18.8}}, "400 °C": {"log10_of_the_rate_per_s": {"ωB97M-V": -9.7, "PBE0-D3(BJ)": -7.9, "r²SCAN-D4": -6.4, "ωB97M(2)": -9.4, "CCSD(T)": -9.1}, "spread_across_methods_in_powers_of_ten": 3.2, "in_ωB97M-V": {"set_by": "the products' parting", "ΔH_kJ_per_mol": 366, "log10_of_the_prefactor_of_exp(−ΔH/RT)_per_s": 18.7}}}, "species": [{"species": "B(SiCl3)Cl2", "name": "dichloro(trichlorosilyl)borane", "formula": "BCl5Si", "spin": "singlet", "starts_relaxed": {"by the learned potential": 24, "by DFT, until clearly higher": 4}, "in_PBE0-D3(BJ)": {"bonds_to_the_centre": [{"ligand": "SiCl3", "count": 1, "distances_Å": {"B–Si": 2.015}, "bond_order": 0.86, "relaxed_force_constant_N_per_m": 221, "ligand's_intrinsic_charge_e": 0.12}, {"ligand": "Cl", "count": 2, "distances_Å": {"B–Cl": 1.733}, "bond_order": 1.27, "relaxed_force_constant_N_per_m": 363, "ligand's_intrinsic_charge_e": -0.01}], "angles_degrees": {"Cl–B–Cl": [121], "Cl–B–Si": [118, 121]}, "centre's_charge_e": {"intrinsic": -0.1, "Bader": 0.86}, "dipole_moment_D": 0.98, "highest_filled_level_eV": -8.69, "orbital_gap_eV": 5.89, "zero_point_energy_kJ_per_mol": 33.3, "entropy_at_298_K_J_per_mol_K": 415, "strongest_harmonic_infrared_bands_[cm⁻¹,km/mol]": [[266, 16], [524, 107], [599, 298], [933, 43], [970, 244]], "atoms_Å": "B 0.000 0.000 0.000; Cl -0.141 1.806 2.740; Si -1.183 0.520 1.546; Cl -2.854 1.459 0.856; Cl -1.748 -1.091 2.653; Cl 0.390 1.209 -1.179; Cl 0.636 -1.604 -0.137"}}, {"species": "BCl2", "name": "boron dichloride", "formula": "BCl2", "spin": "doublet", "⟨S²⟩_in_ωB97M-V": 0.752, "starts_relaxed": {"by the learned potential": 8, "by DFT, until clearly higher": 3}, "in_PBE0-D3(BJ)": {"bonds_to_the_centre": [{"ligand": "Cl", "count": 2, "distances_Å": {"B–Cl": 1.719}, "bond_order": 1.35, "relaxed_force_constant_N_per_m": 373, "ligand's_intrinsic_charge_e": -0.01}], "angles_degrees": {"Cl–B–Cl": [125]}, "centre's_charge_e": {"intrinsic": 0.02, "Bader": 1.42}, "centre's_intrinsic_spin_population": 0.88, "dipole_moment_D": 0.28, "highest_filled_level_eV": -6.45, "orbital_gap_eV": 4.4, "zero_point_energy_kJ_per_mol": 11.9, "entropy_at_298_K_J_per_mol_K": 270, "strongest_harmonic_infrared_bands_[cm⁻¹,km/mol]": [[282, 1], [703, 19], [1008, 388]], "atoms_Å": "B 0.000 0.000 0.000; Cl -1.614 -0.338 0.486; Cl 0.955 -0.980 -1.041"}}, {"species": "SiCl3", "name": "trichlorosilyl radical", "formula": "Cl3Si", "smiles": "Cl[Si](Cl)Cl", "spin": "doublet", "⟨S²⟩_in_ωB97M-V": 0.752}], "run_times": ["search over shapes, conformers and spins, with the learned potential OrbMol-v2, 3 runs (3 to 7 atoms): 9 to 18 s each on 4 vCPUs (AMD EPYC, Intel Xeon).", "PBE0-D3(BJ) relaxations and vibrations, in the DFT code, 3 runs (3 to 7 atoms): 58 to 363 s each on 4 vCPUs (AMD EPYC, Intel Xeon).", "single points in four functionals, with PBE0's charges and bond orders, in the DFT code, 3 runs (3 to 7 atoms): 13 to 86 s each on 4 vCPUs (AMD EPYC).", "CCSD(T) in a triple-zeta basis, and MP2 in a quadruple-zeta one, in the DFT code (7 atoms): 41 s on 16 vCPUs (AMD EPYC).", "CCSD(T) in a triple-zeta basis, and MP2 in a quadruple-zeta one, in the DFT code (3 atoms): 8 s on 4 vCPUs (AMD EPYC).", "CCSD(T) in a triple-zeta basis, and MP2 in a quadruple-zeta one, in the DFT code (4 atoms): 16 s on 8 vCPUs (AMD EPYC).", "PBE0-D3(BJ) single points of the two unrelaxed fragments, in the DFT code (3 atoms): 7 s on 4 vCPUs (AMD EPYC)."]}